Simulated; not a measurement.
{"formula": "BaSi2O5", "space_group": "Pnma", "property": "point defect", "of": {"defect": "O vacancy", "site": ["O", "8d", 0.0865, 0.0374, 0.7618]}, "method": {"name": "r²SCAN supercell at one k-point, searched from several starting structures in PBEsol, corrected for its size, and set against HSE06's band edges", "program": "VASP 6.6.1, with our DFT code for the band edges and the permittivity, and pydefect 0.10.1 for the correction", "known_error": "Seven anion vacancies' levels were 0.6 eV from measured ones on average; formation energies were 0.5 eV off for Schottky and Frenkel pairs, nearly all in halides, and a like calculation of neutral oxygen vacancies was 0.8 eV off."}, "notes": ["The remaining notes are on the crystal's structure and ground state.", "The gap in r²SCAN is typically 20 to 30% too narrow, by our tests."], "caution": "Some of these results are doubtful; see the notes after them.", "structure": {"cell": {"a": 13.56, "b": 7.699, "c": 4.632}, "sites": [["Ba", "4c", 0.0437, 0.25, 0.2155], ["Si", "8d", 0.1834, 0.5481, 0.6378], ["O", "4c", 0.3383, 0.25, 0.0446], ["O", "8d", 0.0865, 0.0374, 0.7618], ["O", "8d", 0.219, 0.0541, 0.3458]], "relaxed_in": "r²SCAN", "starting_structure": "a measured one from the Crystallography Open Database"}, "values": {"host_band_gap_eV": 6.6, "stable_charges": [2, 0], "further_charges_may_be_stable": true, "transition_levels": [{"charges": "+2/0", "above_valence_band_eV": 3.36, "below_conduction_band_eV": 3.25}], "formation_energy_with_fermi_level_at_valence_band_top_eV": {"+2": -5.68, "+1": -1.92, "0": 1.03}, "formation_energy_with_fermi_level_in_mid_gap_eV": 0.93, "growth_for_these_energies": {"favours_the_defect": "most", "chemical_potentials_from_elements_at_0_K_eV": {"O": -4.59}, "in_equilibrium_with": ["elemental Si", "solid Ba₂Si₃O₈ from the Materials Project"]}, "opposite_growth": {"chemical_potentials_from_elements_at_0_K_eV": {"O": -1.1}, "in_equilibrium_with": ["O₂ gas at 1000 K and 1 bar"], "adds_to_formation_energy_eV": 3.49}, "capture_of_a_carrier": {"charge_before": 1, "captures": "electron", "zero_phonon_line_eV": 3.65, "relaxation_energy_eV": 1.58, "mean_phonon_energy_meV": 74, "huang_rhys_factor": 21.3, "classical_barrier_to_nonradiative_capture_eV": 0.68, "emission_peak_if_radiative_eV": 2.07, "emission_width_at_300_K_eV": 0.85}}, "ground_state": {"method": "r²SCAN", "program": "our DFT code", "energy_above_hull_meV_per_atom": 0, "magnetic_order": "none"}, "notes_on_the_results": {"notes": ["Charges from +2 to 0 were calculated, in a supercell of 128 atoms whose images lie 12.0 Å apart. There, at one mean-value k-point, away from Γ, VASP relaxed eight defect structures with PBEsol, and then, with r²SCAN, the best at each charge that the defect held. A relaxation stops, often at its first step in the second functional, once it is predicted to gain under 4 meV more in the first or 8 meV in the second, and that gain is counted. One that runs out of steps may have up to 50 meV left. The size correction (after Kumagai and Oba) uses a static permittivity of 6.4 to 8.4 by axis. Of three sites it is on the one that is lowest at a charge of +2, by 3.50 and 3.54 eV in PBEsol. Its other charges were started only there, and on another site its levels may differ.", "Aligned by the mean electrostatic potential, HSE06's valence-band top lies 0.82 eV below r²SCAN's, and its conduction-band bottom 0.31 eV above r²SCAN's, whose gap is 5.47 eV with the supercell's settings. Unless it is said below, a deep level stays put while those edges move, so its depth changes by that edge's shift.", "The level (+2/0) takes more than one electron at once (negative U), and there the charge +1 lies 0.40 eV higher.", "At a charge of +2, one O atom nearby moves 1.0 Å towards the site, and then has 2 Si at 1.67 to 1.69 Å. At a charge of 0, its nearest Si (at first 1.58 Å away) moves about 0.2 Å inwards.", "At a charge of +1 the defect can capture an electron from the conduction-band bottom, which frees 3.65 eV. The atoms then move, by 3.5 amu^½ Å in mass-weighted distance, and give 1.58 eV to phonons, so the emission peaks at 2.07 eV. Of that relaxation, 0.39 eV is the correction for the cell's size, mostly for the ions' polarisation beyond it. The motion and its forces are only those within the cell. By the forces that set off that motion, the phonons' mean energy is 74 meV, and so the Huang–Rhys factor is 21. That makes the band 0.81 eV wide at half its height in the cold, and 0.85 eV at 300 K. The two states' parabolas cross 0.68 eV up, which is the classical barrier to capture without light. Any error in HSE06's gap passes into these energies. This capture is at the level (+1/0), 2.96 eV above the valence-band top and 3.65 eV below the conduction-band bottom. That isn't among the levels above, since the state at a charge of +1 misses being stable by 0.40 eV where it comes nearest. In that state, with one unpaired electron and 53% of the atoms' spin on one Si, its nearest Si (at first 1.58 Å away) moves about 0.1 Å outwards. Stiff modes rule the phonons' mean energy, so the Huang–Rhys factor is a lower bound. In our tests in GaN, this method's emission peaks were 0.15 to 0.9 eV too low.", "No run was made at a negative charge, since the search stops where PBEsol shows no level of the defect's own for more electrons, so such a state isn't ruled out.", "O₂ is taken as no richer than at 1000 K and 1 bar, and all else is at 0 K. With the Fermi level less than 2.84 eV above the valence-band top its energy is below zero, so it would form until it had pushed the Fermi level back.", "Only the nearest neighbours are listed, so longer bonds may be left out. HSE06 often makes so wide a gap too narrow, by a few tenths of an eV or, in the widest, by over 2 eV, so levels may lie further from one edge or both than is given, and one just inside the true gap may be missed. The edges' error also passes into the formation energies of charged states, and of those with a shallow or localised carrier."]}, "run_times": {"this_property": ["Our DFT code, r²SCAN single point (32 atoms, 24 k-points): 16 s on 4 vCPUs (AMD EPYC).", "Our DFT code, HSE06 single point with band energies (32 atoms, 18 k-points, bands at 1 k-point): 2.4 min on 16 vCPUs (AMD EPYC).", "Our DFT code, r²SCAN single point with band energies (32 atoms, 48 k-points, bands at 4 k-points): 11 s on 16 vCPUs (AMD EPYC).", "Our DFT code, r²SCAN DFPT Γ-point phonons, permittivity and Born charges with their ground state (32 atoms, 24 k-points, further k-points of its own for the field's response): 73 s on 16 vCPUs (AMD EPYC).", "pydefect, finite-size charge corrections, 9 runs: 2 to 3 s each on 4 vCPUs (AMD EPYC), summing to 24 s.", "Its runs, timed or not, include those on the perfect crystal, and any on an element, but not those behind its hull of competing phases."]}}